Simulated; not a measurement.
{"formula": "SrCaPdAu", "space_group": "Amm2", "property": "orbital make-up of the electronic states", "method": {"name": "r²SCAN, with Löwdin's projections of the states", "program": "our DFT code", "known_error": "In our tests on 61 crystals, our DFT code and VASP agreed within 0.05 eV on a centre and 1 point on a share nine times in ten, but another choice of orbitals often changes a share by 10 to 60% of itself, and typically moves a centre by 0.1 eV, or by 0.3 for an early metal's d and 0.7 for a metal's p."}, "notes": ["Our DFT code projects the states on free atoms' orbitals, made orthogonal by Löwdin's method, and our own script averages over energy, so counts and shares are approximate.", "A shell's centre is the mean energy of the middle 80% of its filled states, over all its element's atoms, and its marks are the means around their 10% and 90% points. Its count includes its share of the bonds, so a formally empty shell has one too.", "Energies are from the Fermi level, and states are counted down to −12 eV. A shell may have gaps between its marks, so its centre is a mean and needn't be a level. Weight in a distant band can pull a mark far out, and the centre too.", "Densities of states are of both spins, and are converged to about 5%, except beside narrow peaks and in dips. Those at the Fermi level are averaged over about 0.1 eV, so beside a steep edge they take in its tail.", "The empty d shells of Sr and Ca are projected on for the shares, and not for the counts.", "The d shells of Sr and Ca are wide enough to take in part of the neighbours' states, so their weight at the Fermi level can be too high.", "These states are calculated without spin–orbit coupling, which would split Au 5d."], "caution": "Some of these results are doubtful; see the notes after them.", "values": {"filled_shells": {"Pd 4d": {"electrons_per_atom": 9.7, "centre_eV": -2.55, "lower_mark_eV": -3.7, "upper_mark_eV": -2.0}, "Au 5d": {"electrons_per_atom": 9.8, "centre_eV": -4.87, "lower_mark_eV": -5.1, "upper_mark_eV": -3.9}}, "states_at_the_fermi_level_per_eV_per_atom": 0.4, "mean_states_per_eV_per_atom_in_ranges_from_the_fermi_level": {"−1.5 to 0 eV": 0.36, "−0.3 to 0 eV": 0.4, "0 to 0.3 eV": 0.38, "0 to 1.5 eV": 0.62}, "shares_at_the_fermi_level_percent": {"Sr 4d": 26, "Ca 3d": 18, "Pd 4d": 6, "Au 5d": 2, "the rest": 48}, "states_at_the_fermi_level_per_eV_per_atom_of_its_element": {"Sr 4d": 0.41, "Ca 3d": 0.3, "Pd 4d": 0.09, "Au 5d": 0.032}}, "structure": {"cell": {"a": 4.541, "b": 4.153, "c": 11.162}, "sites": [["Sr", "2a", 0, 0, 0], ["Ca", "2b", 0.5, 0, 0.2804], ["Pd", "2a", 0, 0, 0.72], ["Au", "2b", 0.5, 0, 0.57]], "relaxed_in": "r²SCAN", "starting_structure": "a calculated one from the Alexandria database"}, "ground_state": {"method": "r²SCAN", "program": "our DFT code", "energy_above_hull_meV_per_atom": 13, "magnetic_order": "none"}, "notes_on_the_results": {"notes": ["Within 1.5 eV of the Fermi level the density of states, per eV and atom and averaged over about 0.1 eV, is highest (0.94) at +1.25 eV. Within 1.5 eV of the Fermi level it is lowest (0.11) at −0.90 eV.", "The rest of the states lies in shells that aren't named, such as most elements' outer s, or in no orbital, as between the atoms. At the Fermi level it is so large that the named shells are a poor description. Most metals' empty p shells aren't projected on, so their neighbours' counts and shares take in part of that weight."]}, "run_times": {"this_property": ["Our DFT code, r²SCAN single point with density of states, 2 runs (4 atoms, 648 k-points, 4,335-point k-mesh for the density of states): 27 to 28 s each on 16 vCPUs (AMD EPYC).", "Of these, the runs added for the analysis of the shells (methods run: r²SCAN) used 7.5 vCPU-minutes.", "Of these, the runs added for the analysis of the Fermi level (methods run: r²SCAN) used 7.2 vCPU-minutes.", "A calculation may also rest on runs that weren't added for it."]}}